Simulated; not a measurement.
{"formula": "Ti7TaN8", "space_group": "Fm-3m", "property": "Bader charges", "method": {"name": "r²SCAN, with Bader's analysis of the density", "program": "our DFT code", "known_error": "In our tests on over 100 crystals, our DFT code's and VASP's mean charges of an element differed by 0.01 e in the median, and by about 0.3 e at most, in perchlorates, where our DFT code's match a calculation with all the electrons."}, "notes": ["A Bader charge is not an oxidation state: in a salt it's usually smaller, and in an alloy it also counts how the atoms share the space.", "Our own script averages the atoms' charges, and gives any maximum of the density on a bond between two like atoms of a non-metal or metalloid to those atoms.", "Electrons between the atoms, as in an electride, count as an atom's unless the density has a maximum there.", "The values leave out spin–orbit coupling."], "structure": {"cell": {"a": 8.513}, "sites": [["Ti", "4a", 0, 0, 0], ["Ti", "24d", 0, 0.25, 0.25], ["Ta", "4b", 0.5, 0.5, 0.5], ["N", "8c", 0.25, 0.25, 0.25], ["N", "24e", 0.2483, 0, 0]], "relaxed_in": "r²SCAN", "starting_structure": "an ordered model of a disordered alloy, made by putting other elements into a structure from the Materials Project or the Crystallography Open Database and relaxing it with the learned potential PET-OMat"}, "values": {"mean_charges_e": {"Ti": 1.81, "Ta": 2.15, "N": -1.85}, "mean_basin_volumes_Å3": {"Ti": 7.8, "Ta": 10.3, "N": 11.2}}, "ground_state": {"method": "r²SCAN", "program": "our DFT code", "energy_above_hull_meV_per_atom": 30, "magnetic_order": "none"}, "run_times": {"this_property": ["Our DFT code, r²SCAN single point with Bader charges (16 atoms, 11×11×11 k-mesh): 22 s on 4 vCPUs (AMD EPYC)."]}}